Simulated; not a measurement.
{"formula": "SrZnMnF6", "space_group": "P312", "property": "electric field gradients and quadrupole couplings", "method": {"name": "r²SCAN+U (U = 1.7 eV on Mn)", "program": "dft", "known_error": "In our tests on 74 crystals, none a known magnet or with a U, 83 quadrupole couplings lay typically 10% from the measured ones, but small ones can be far off, and in four salts with nearly degenerate d orbitals Fe's Mössbauer splittings were mostly 1.6 to 3 times too large."}, "notes": ["The gradients are for atoms at rest. Vzz is the tensor's principal value of largest size. A coupling is the size of eQVzz/h, for the isotope's tabulated quadrupole moment Q (Stone, IAEA, INDC(NDS)-0833, 2021).", "The gradients are those of the magnetic state, whose order, uneven filling of the orbitals or slight distortion can give a site a gradient or an asymmetry that the structure's symmetry forbids. Where it makes a site's atoms differ, the largest is given. An NQR line leaves out the hyperfine field of that order, which would split it.", "The remaining notes are on the crystal's structure and ground state.", "In our tests on five chlorides and bromides, the gap in r²SCAN with a U was up to 1.5 eV too narrow. We have tested no fluoride, whose gap may be several eV too narrow.", "r²SCAN+U can choose the wrong magnetic order, or give one to a crystal that really has none."], "caution": "The crystal's structure or ground state is in some doubt; see the notes after the results.", "values": {"sites": {"Sr": {"Vzz_1e21_V_per_m2": -1.74, "asymmetry": 0.0, "isotope": "87Sr", "quadrupole_coupling_size_MHz": 12.8, "highest_NQR_line_MHz": 2.13}, "Zn": {"Vzz_1e21_V_per_m2": 0.62, "asymmetry": 0.0, "isotope": "67Zn", "quadrupole_coupling_size_MHz": 1.82, "highest_NQR_line_MHz": 0.547}, "Mn": {"Vzz_1e21_V_per_m2": 1.65, "asymmetry": 0.0, "Vzz_axis": "along c", "isotope": "55Mn", "quadrupole_coupling_size_MHz": 13.2, "highest_NQR_line_MHz": 3.96}, "F": {"Vzz_1e21_V_per_m2": -4.72, "asymmetry": 0.58}}}, "structure": {"cell": {"a": 5.428, "c": 5.188}, "sites": [["Sr", "1a", 0, 0, 0], ["Zn", "1d", "1/3", "2/3", 0.5], ["Mn", "1f", "2/3", "1/3", 0.5], ["F", "6l", 0.0114, 0.3654, 0.283]], "relaxed_in": "r²SCAN+U (U = 1.7 eV on Mn)", "starting_structure": "a calculated one from the Alexandria database"}, "ground_state": {"method": "r²SCAN+U", "program": "dft", "energy_above_hull_meV_per_atom": 27, "magnetic_order": "ferromagnetic", "kind_of_order_is_decided_in_this_method": false}, "notes_on_the_results": {"notes": ["By Löwdin's projections, Mn's d orbitals hold 5.20 electrons, and dxy + dx²−y² − (dxz + dyz)/2 − dz² is +0.01, with z along the axis of Vzz. These counts move charge from anions to cations, so they compare only between sites with like neighbours, and to about 0.03 electron. A positive imbalance makes Vzz more positive, but uneven p orbitals, which aren't counted, often outweigh it.", "The remaining notes are on the crystal's structure and ground state.", "The magnetic order is undecided, since the lowest states are too close to rank with confidence.", "The gap depends on the order: in r²SCAN+U and on the same k-points, another state, with opposed spins and no net moment, has a gap that is 0.17 eV wider."]}, "run_times": {"this_property": ["r²SCAN+U single point with electric field gradients (9 atoms, 392 k-points, spin-polarised): 52 s on 4 vCPUs (AMD EPYC).", "r²SCAN+U single point (9 atoms, 392 k-points, spin-polarised): 55 s on 4 vCPUs (AMD EPYC).", "Together these used 7.1 vCPU-minutes."]}}